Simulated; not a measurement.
{"formula": "MgHg2F6", "space_group": "P4_2/mnm", "property": "refractive index and optical absorption", "method": {"name": "r²SCAN by independent particles, moved to HSE06's gap, without excitons, local fields, phonons or spin–orbit coupling", "program": "dft", "known_error": "In our tests on 54 crystals with direct gaps over 1.2 eV, it missed the refractive index measured below the gap by 3% on average, while Abbe numbers were about a quarter too high, and absorption near the edge was often only half the measured."}, "notes": ["If p, d or f levels of Hg form a band edge, spin–orbit coupling mixes them, which can brighten a weak or forbidden transition, though not one that parity forbids, and can shrink the spread between polarisations.", "The onsets share the error of HSE06's gap. In our tests on 150 semiconductors to which it gave 1 to 4 eV, HSE06 missed the measured gap by 0.3 eV on average, and was up to about 1 eV too narrow in ionic ones.", "The remaining notes are on the crystal's structure and ground state.", "The gap of a halide in r²SCAN is typically 25 to 35% too narrow, by our tests.", "With spin–orbit coupling a gap in r²SCAN is usually too narrow, so it needn't be nearer the real one than the gap without."], "caution": "Some of these results are doubtful; see the notes after them.", "values": {"refractive_index_at_long_wavelengths": 1.61, "electronic_permittivity": 2.59, "refractive_index_at_589_nm": 1.63, "refractive_index_at_589_nm_by_polarisation": {"across c": 1.62, "along c": 1.65}, "birefringence_at_long_wavelengths": 0.03, "birefringence_at_589_nm": 0.031, "abbe_number": 37, "onset_of_direct_absorption_at_1_per_μm_eV": 4.38, "onset_above_band_gap_eV": 0.8, "onset_of_direct_absorption_at_10_per_μm_eV": 5.32, "direct_absorption_at_589_nm_per_μm": 0, "efficiency_of_an_ideal_solar_cell_0.5_μm_thick_by_direct_absorption_percent": 0.0}, "structure": {"cell": {"a": 5.026, "c": 10.361}, "sites": [["Mg", "2a", 0, 0, 0], ["Hg", "4e", 0, 0, 0.3343], ["F", "4f", 0.28, 0.28, 0], ["F", "8j", 0.3165, 0.3165, 0.3531]], "relaxed_in": "r²SCAN", "starting_structure": "a calculated one from the Alexandria database"}, "ground_state": {"method": "r²SCAN", "program": "dft", "energy_above_hull_meV_per_atom": 53, "magnetic_order": "none"}, "notes_on_the_results": {"notes": ["Every transition is moved up by 1.37 eV, which makes the least direct gap 3.87 eV, as in HSE06. The band gap in HSE06 is 3.58 eV, and without phonons nothing is absorbed between the two.", "The transition across r²SCAN's least direct gap, at Γ, is forbidden or nearly so: its Kane energy 2|p|²/m is under 0.01 eV. The first transition at that point whose mean Kane energy is 1 eV or more lies 1.31 eV higher.", "Direct absorption that is under 1 per μm, but can still matter in a thick piece, begins at the least direct gap of 3.87 eV.", "Some polarisation reaches 1 per μm at 4.36 eV, and at 4.44 eV all of them do, a spread of 0.08 eV. By axis, it is first reached at 4.36 eV across c and 4.44 eV along c.", "Up to 11 eV, the mean ε₂, smoothed by 0.1 eV, has peaks of 1.4 at 7.8 eV, 1.6 at 9.0 eV and 1.1 at 10.3 eV.", "Spin–orbit coupling, which is left out, narrows the least direct gap by 0.20 eV, and may move the onsets by as much."]}, "run_times": {"this_property": ["HSE06 single point with band energies (18 atoms, 75 k-points, bands at 6 k-points): 43 s on 16 vCPUs (Intel Xeon).", "r²SCAN single point with independent-particle optics (18 atoms, 64 k-points, 148 bands, k·p interpolation between the k-points): 89 s on 4 vCPUs (Intel Xeon).", "r²SCAN single point with independent-particle optics (18 atoms, 64 k-points, 1 k-point for the optics, 27 empty bands): 25 s on 4 vCPUs (Intel Xeon).", "Together these used 19 vCPU-minutes."]}}